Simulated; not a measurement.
{"formula": "Zr4CuGe", "space_group": "P4/mcc", "property": "Bader charges", "method": {"name": "r²SCAN, with Bader's analysis of the density", "program": "our DFT code", "known_error": "In our tests on over 100 crystals, our DFT code's and VASP's mean charges of an element differed by 0.01 e in the median, and by about 0.3 e at most, in perchlorates, where our DFT code's match a calculation with all the electrons."}, "notes": ["A Bader charge is not an oxidation state: in a salt it's usually smaller, and in an alloy it also counts how the atoms share the space.", "Our own script averages the atoms' charges, and gives any maximum of the density on a bond between two like atoms of a non-metal or metalloid to those atoms.", "Electrons between the atoms, as in an electride, count as an atom's unless the density has a maximum there."], "values": {"mean_charges_e": {"Zr": 0.76, "Cu": -1.47, "Ge": -1.57}, "mean_basin_volumes_Å3": {"Zr": 19.0, "Cu": 19.7, "Ge": 22.3}}, "structure": {"cell": {"a": 6.624, "c": 5.382}, "sites": [["Zr", "8m", 0.1533, 0.3414, 0], ["Cu", "2a", 0, 0, 0.25], ["Ge", "2c", 0.5, 0.5, 0.25]], "relaxed_in": "r²SCAN", "starting_structure": "a calculated one from the Alexandria database"}, "ground_state": {"method": "r²SCAN", "program": "our DFT code", "energy_above_hull_meV_per_atom": 42, "magnetic_order": "none"}, "notes_on_the_results": {"notes": ["The remaining notes are on the crystal's structure and ground state.", "Another structure of this formula, one from Alexandria in space group I422, lies 13 meV per atom below the crystal."]}, "run_times": {"this_property": ["Our DFT code, r²SCAN single point with Bader charges (12 atoms, 384 k-points): 46 s on 4 vCPUs (Intel Xeon)."]}}